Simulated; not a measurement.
{"series": "Wet etching of Zn(OH)(H₂O)₂–OIn(OH)₂(H₂O), with 3 further water molecules", "what_changes": "the etchant", "about": "These values are gathered from the members' own records, and the series may have further members that aren't given here. A pair of members is compared in the methods that have both. The methods disagree on it if two put it in opposite orders, each by more than any stated margin, and it's otherwise too close to tell if one is within that margin. Signs are counted likewise. A percentage is null where the mean size is within the margin. Agreement between methods doesn't show that they're right.", "quantities": [{"quantity": "the free-energy barrier at 25 °C, in kJ/mol, as the largest rise from the separate reactants, their complex or an intermediate", "methods_and_checks": ["Each cluster is a free molecule, whose name gives the bond that breaks after a dash, or as atoms 1 and 2 of its SMILES, and one step's rate isn't a film's etch rate. The functionals' values are def2-TZVPD single points by PySCF 2.15.1, in SMD water unless another continuum is named, on B3LYP-D4's structures, which a learned potential proposed, and with B3LYP-D4's vibrations. Any CCSD(T) is Psi4 1.11's DLPNO, with MP2's correction to the basis limit and ωB97M-V's solvation. The separate reactants are the cluster alone, and the etchant with its waters, each at 1 mol/L but for water, which is pure. Every method's barrier is along the path whose top is the lowest found by ωB97M-V, though it may start from a minimum beside that path, and every method's highest free energy is on that same path, which needn't be the lowest by the other methods. These calculations missed their check against measurements. ωB97M-V's barriers are 13 kJ/mol (17%) off on average for molecules in water, and order 49 of 53 clearly different pairs rightly, but its differences are about as far off as the measured ones are large. Against films' etch rates it's 27 kJ/mol (30%) off for Si, Ge and their compounds, and 44 (54%) too low for metals' oxides. It orders only 24 of 35 clear pairs of films rightly, and wrongly makes nitride faster than silica in dilute HF, and Ge slower than Si in H₂O₂.", "A metal starts with at most four neighbours here, fewer than it has in many solids, and so may react far more easily than its film. Its levels include its uptake of water, which is taken to be fast, so they aren't like for like with a nonmetal's. It can take up only the case's own few waters, which it shares with any second metal, so it may still have too few.", {"for": ["OH⁻", "H₃O⁺ (hydrolysis)"], "about": "Water's own path also runs in such a bath, so a barrier above water's doesn't mean that this etchant slows the step."}, {"for": ["HF with H₃O⁺", "HCl"], "about": "The etchant's parts start together, and the cost of bringing them together from a dilute bath is left out."}], "members": [{"member": "water", "note": "Hydrolysis. The cluster's form has OH(In) and OH(In)(Zn) in place of the named form's O(In)(Zn) and OH₂(In), since none was found that is clearly lower by ωB97M-V.", "ωB97M-V": 37.7, "PBE0-D3(BJ)": 42.1, "r²SCAN-D4": 38.2, "LC-ωPBE-D3(BJ)": 43.3, "ωB97M-V in C-PCM": 40.0}, {"member": "OH⁻", "note": "Hydrolysis. The cluster's form has OH(In) and OH(In)(Zn) in place of the named form's O(In)(Zn) and OH₂(In), since none was found that is clearly lower by ωB97M-V.", "ωB97M-V": 47.8, "PBE0-D3(BJ)": 45.3, "r²SCAN-D4": 50.6, "LC-ωPBE-D3(BJ)": 48.7, "ωB97M-V in C-PCM": 55.1}, {"member": "H₃O⁺ (hydrolysis)", "note": "Hydrolysis. The cluster's form has OH(In) and OH(In)(Zn) in place of the named form's O(In)(Zn) and OH₂(In), since none was found that is clearly lower by ωB97M-V.", "ωB97M-V": 27.9, "r²SCAN-D4": 22.0, "LC-ωPBE-D3(BJ)": 26.9}, {"member": "HF", "note": "Binding first. The cluster's form has OH(In) and OH(In)(Zn) in place of the named form's O(In)(Zn) and OH₂(In), since none was found that is clearly lower by ωB97M-V.", "ωB97M-V": 36.3, "PBE0-D3(BJ)": 40.9, "r²SCAN-D4": 36.8, "LC-ωPBE-D3(BJ)": 40.1, "ωB97M-V in C-PCM": 38.3}, {"member": "HF₂⁻", "note": "Binding first. The cluster's form has OH(In) and OH(In)(Zn) in place of the named form's O(In)(Zn) and OH₂(In), since none was found that is clearly lower by ωB97M-V.", "ωB97M-V": 30.3, "PBE0-D3(BJ)": 35.5, "r²SCAN-D4": 28.6, "LC-ωPBE-D3(BJ)": 31.9, "ωB97M-V in C-PCM": 29.4}, {"member": "HF with H₃O⁺", "note": "Binding first. Its zero leaves out the coming together of HF and H₃O⁺ from a dilute bath, whose free energy is +21 kJ/mol by ωB97M-V at 1 mol/L, from three waters round each. The cluster's form has OH(In) and OH(In)(Zn) in place of the named form's O(In)(Zn) and OH₂(In), since none was found that is clearly lower by ωB97M-V.", "ωB97M-V": 34.8, "r²SCAN-D4": 29.7, "ωB97M-V in C-PCM": 37.7}, {"member": "H₃PO₄", "note": "Binding first. The cluster's form has OH(In) and OH(In)(Zn) in place of the named form's O(In)(Zn) and OH₂(In), since none was found that is clearly lower by ωB97M-V. Its record lists a doubt.", "ωB97M-V": 32.6, "r²SCAN-D4": 29.7, "LC-ωPBE-D3(BJ)": 33.2, "ωB97M-V in C-PCM": 42.1}, {"member": "HCl", "note": "Binding first. Its zero leaves out the coming together of Cl⁻ and H₃O⁺ from a dilute bath, whose free energy is +22 kJ/mol by ωB97M-V at 1 mol/L, from three waters round each. The cluster's form has OH(In) and OH(In)(Zn) in place of the named form's O(In)(Zn) and OH₂(In), since none was found that is clearly lower by ωB97M-V.", "ωB97M-V": 41.3, "PBE0-D3(BJ)": 46.1, "r²SCAN-D4": 42.4, "LC-ωPBE-D3(BJ)": 46.4, "ωB97M-V in C-PCM": 40.1}, {"member": "H₂O₂, keeping its O–O bond", "note": "Binding first. The cluster's form has OH(In) and OH(In)(Zn) in place of the named form's O(In)(Zn) and OH₂(In), since none was found that is clearly lower by ωB97M-V.", "ωB97M-V": 33.6, "PBE0-D3(BJ)": 31.6, "r²SCAN-D4": 31.2, "LC-ωPBE-D3(BJ)": 33.8, "ωB97M-V in C-PCM": 32.5}, {"member": "oxalic acid", "note": "Binding first. The cluster's form has OH(In) and OH(In)(Zn) in place of the named form's O(In)(Zn) and OH₂(In), since none was found that is clearly lower by ωB97M-V.", "ωB97M-V": 31.6, "PBE0-D3(BJ)": 33.4, "r²SCAN-D4": 30.4, "LC-ωPBE-D3(BJ)": 32.3, "ωB97M-V in C-PCM": 24.3}]}, {"quantity": "the path's highest free energy above the separate reactants at 25 °C, in kJ/mol", "methods_and_checks": ["Each cluster is a free molecule, whose name gives the bond that breaks after a dash, or as atoms 1 and 2 of its SMILES, and one step's rate isn't a film's etch rate. The functionals' values are def2-TZVPD single points by PySCF 2.15.1, in SMD water unless another continuum is named, on B3LYP-D4's structures, which a learned potential proposed, and with B3LYP-D4's vibrations. Any CCSD(T) is Psi4 1.11's DLPNO, with MP2's correction to the basis limit and ωB97M-V's solvation. The separate reactants are the cluster alone, and the etchant with its waters, each at 1 mol/L but for water, which is pure. Every method's barrier is along the path whose top is the lowest found by ωB97M-V, though it may start from a minimum beside that path, and every method's highest free energy is on that same path, which needn't be the lowest by the other methods. These calculations missed their check against measurements. ωB97M-V's barriers are 13 kJ/mol (17%) off on average for molecules in water, and order 49 of 53 clearly different pairs rightly, but its differences are about as far off as the measured ones are large. Against films' etch rates it's 27 kJ/mol (30%) off for Si, Ge and their compounds, and 44 (54%) too low for metals' oxides. It orders only 24 of 35 clear pairs of films rightly, and wrongly makes nitride faster than silica in dilute HF, and Ge slower than Si in H₂O₂.", "A metal starts with at most four neighbours here, fewer than it has in many solids, and so may react far more easily than its film. Its levels include its uptake of water, which is taken to be fast, so they aren't like for like with a nonmetal's. It can take up only the case's own few waters, which it shares with any second metal, so it may still have too few.", {"for": ["OH⁻", "H₃O⁺ (hydrolysis)"], "about": "Water's own path also runs in such a bath, so a barrier above water's doesn't mean that this etchant slows the step."}, {"for": ["HF with H₃O⁺", "HCl"], "about": "The etchant's parts start together, and the cost of bringing them together from a dilute bath is left out."}], "members": [{"member": "water", "ωB97M-V": 18.8, "PBE0-D3(BJ)": 28.3, "r²SCAN-D4": 5.3, "LC-ωPBE-D3(BJ)": 28.9, "ωB97M-V in C-PCM": 5.4}, {"member": "OH⁻", "ωB97M-V": 8.0, "PBE0-D3(BJ)": 11.1, "r²SCAN-D4": 1.0, "LC-ωPBE-D3(BJ)": 18.9, "ωB97M-V in C-PCM": -10.6}, {"member": "H₃O⁺ (hydrolysis)", "ωB97M-V": -29.9, "PBE0-D3(BJ)": -20.1, "r²SCAN-D4": -35.5, "LC-ωPBE-D3(BJ)": -19.5, "ωB97M-V in C-PCM": -46.6}, {"member": "HF", "ωB97M-V": -8.5, "PBE0-D3(BJ)": 5.4, "r²SCAN-D4": -16.5, "LC-ωPBE-D3(BJ)": 0.9, "ωB97M-V in C-PCM": -23.1}, {"member": "HF₂⁻", "ωB97M-V": 0.9, "PBE0-D3(BJ)": 11.3, "r²SCAN-D4": -16.9, "LC-ωPBE-D3(BJ)": 11.6, "ωB97M-V in C-PCM": -21.0}, {"member": "HF with H₃O⁺", "ωB97M-V": -83.8, "r²SCAN-D4": -82.1, "ωB97M-V in C-PCM": -104.6}, {"member": "H₃PO₄", "ωB97M-V": -54.4, "LC-ωPBE-D3(BJ)": -44.0, "ωB97M-V in C-PCM": -52.3}, {"member": "HCl", "ωB97M-V": -59.5, "PBE0-D3(BJ)": -43.4, "r²SCAN-D4": -61.2, "LC-ωPBE-D3(BJ)": -48.6, "ωB97M-V in C-PCM": -82.9}, {"member": "H₂O₂, keeping its O–O bond", "ωB97M-V": 18.6, "PBE0-D3(BJ)": 29.7, "r²SCAN-D4": 3.9, "LC-ωPBE-D3(BJ)": 29.4, "ωB97M-V in C-PCM": 6.3}, {"member": "oxalic acid", "ωB97M-V": -81.3, "PBE0-D3(BJ)": -64.0, "r²SCAN-D4": -87.1, "LC-ωPBE-D3(BJ)": -68.2, "ωB97M-V in C-PCM": -79.7}]}, {"quantity": "the free energy of the whole reaction with the neutral reagent, between separate molecules with no explicit water at 25 °C, in kJ/mol", "methods_and_checks": ["Each cluster is a free molecule, whose name gives the bond that breaks after a dash, or as atoms 1 and 2 of its SMILES, and one step's rate isn't a film's etch rate. The functionals' values are def2-TZVPD single points by PySCF 2.15.1, in SMD water unless another continuum is named, on B3LYP-D4's structures, which a learned potential proposed, and with B3LYP-D4's vibrations. Any CCSD(T) is Psi4 1.11's DLPNO, with MP2's correction to the basis limit and ωB97M-V's solvation. The separate reactants are the cluster alone, and the etchant with its waters, each at 1 mol/L but for water, which is pure.", "Against eight measured equilibria, ωB97M-V's net reactions are 28 kJ/mol (109%) too favourable for the four in which HF replaces a borate's OH, and 6 (47%) off on average for the rest.", {"for": ["HF"], "about": "Against the NBS tables (Wagman et al., J. Phys. Chem. Ref. Data 11, Suppl. 2, 1982), ωB97M-V in SMD hydrates a lone HF 14 kJ/mol (43%) too weakly, and a water 4 kJ/mol (16%) too strongly, which by itself makes the side with HF too high."}], "members": [{"member": "water", "note": "The form of [OH][Zn](<-[OH2])(<-[OH2])[O][In]([OH])([OH])<-[OH2] that is used has OH(In) and OH(In)(Zn) in place of the named form's O(In)(Zn) and OH₂(In), since none was found that is clearly lower by ωB97M-V.", "ωB97M-V": 57.3, "PBE0-D3(BJ)": 64.5, "r²SCAN-D4": 64.8, "LC-ωPBE-D3(BJ)": 61.2, "CCSD(T)": 54.2, "ωB97M-V in C-PCM": 79.0}, {"member": "HF", "note": "The form of [OH][Zn](<-[OH2])(<-[OH2])[O][In]([OH])([OH])<-[OH2] that is used has OH(In) and OH(In)(Zn) in place of the named form's O(In)(Zn) and OH₂(In), since none was found that is clearly lower by ωB97M-V.", "ωB97M-V": 4.4, "PBE0-D3(BJ)": 12.3, "r²SCAN-D4": 11.6, "LC-ωPBE-D3(BJ)": 6.2, "CCSD(T)": 4.6, "ωB97M-V in C-PCM": 24.1}, {"member": "H₃PO₄", "note": "The form of [OH][Zn](<-[OH2])(<-[OH2])[O][In]([OH])([OH])<-[OH2] that is used has OH(In) and OH(In)(Zn) in place of the named form's O(In)(Zn) and OH₂(In), since none was found that is clearly lower by ωB97M-V. The form of O=P(O)(O)[O][Zn]([OH])(<-[OH2])<-[OH2] that is used has O(P) and OH₂(Zn) in place of the named form's OH(P) and OH(Zn), since none was found that is clearly lower by ωB97M-V.", "ωB97M-V": -14.2, "PBE0-D3(BJ)": -11.7, "r²SCAN-D4": -7.5, "LC-ωPBE-D3(BJ)": -15.5, "CCSD(T)": -15.4, "ωB97M-V in C-PCM": 21.3}, {"member": "HCl", "note": "The form of [OH][Zn](<-[OH2])(<-[OH2])[O][In]([OH])([OH])<-[OH2] that is used has OH(In) and OH(In)(Zn) in place of the named form's O(In)(Zn) and OH₂(In), since none was found that is clearly lower by ωB97M-V.", "ωB97M-V": -48.4, "PBE0-D3(BJ)": -44.6, "r²SCAN-D4": -39.9, "LC-ωPBE-D3(BJ)": -43.8, "CCSD(T)": -48.4, "ωB97M-V in C-PCM": -30.4}, {"member": "H₂O₂, keeping its O–O bond", "note": "The form of [OH][Zn](<-[OH2])(<-[OH2])[O][In]([OH])([OH])<-[OH2] that is used has OH(In) and OH(In)(Zn) in place of the named form's O(In)(Zn) and OH₂(In), since none was found that is clearly lower by ωB97M-V.", "ωB97M-V": 61.5, "PBE0-D3(BJ)": 68.3, "r²SCAN-D4": 65.6, "LC-ωPBE-D3(BJ)": 67.2, "CCSD(T)": 59.7, "ωB97M-V in C-PCM": 79.6}, {"member": "oxalic acid", "note": "The form of [OH][Zn](<-[OH2])(<-[OH2])[O][In]([OH])([OH])<-[OH2] that is used has OH(In) and OH(In)(Zn) in place of the named form's O(In)(Zn) and OH₂(In), since none was found that is clearly lower by ωB97M-V. The form of O=C(O)C(=O)[O][Zn]([OH])(<-[OH2])<-[OH2] that is used has O(C) and OH₂(Zn) in place of the named form's OH(C) and OH(Zn), since none was found that is clearly lower by ωB97M-V.", "ωB97M-V": -12.9, "PBE0-D3(BJ)": -12.7, "r²SCAN-D4": -7.5, "LC-ωPBE-D3(BJ)": -13.8, "CCSD(T)": -10.7, "ωB97M-V in C-PCM": 21.5}], "agreement": {"margin": 4.0, "all methods": {"on_each_member's_sign": {"agree": 4, "disagree": 2}, "on_each_pair's_order": {"agree": 11, "disagree": 0, "too_close_to_tell": 4}}, "PBE0-D3(BJ) against ωB97M-V": {"on_each_member's_sign": {"agree": 6, "disagree": 0}, "on_each_pair's_order": {"agree": 13, "disagree": 0, "too_close_to_tell": 2}, "mean_difference": 4.73, "mean_absolute_difference_as_percent_of_the_mean_size": 14.3, "mean_absolute_difference_in_changes_between_members_as_percent_of_their_mean_size": 7.1}, "r²SCAN-D4 against ωB97M-V": {"on_each_member's_sign": {"agree": 6, "disagree": 0}, "on_each_pair's_order": {"agree": 13, "disagree": 0, "too_close_to_tell": 2}, "mean_difference": 6.57, "mean_absolute_difference_as_percent_of_the_mean_size": 19.8, "mean_absolute_difference_in_changes_between_members_as_percent_of_their_mean_size": 3.7}, "LC-ωPBE-D3(BJ) against ωB97M-V": {"on_each_member's_sign": {"agree": 6, "disagree": 0}, "on_each_pair's_order": {"agree": 14, "disagree": 0, "too_close_to_tell": 1}, "mean_difference": 2.3, "mean_absolute_difference_as_percent_of_the_mean_size": 9.2, "mean_absolute_difference_in_changes_between_members_as_percent_of_their_mean_size": 6.9}, "CCSD(T) against ωB97M-V": {"on_each_member's_sign": {"agree": 6, "disagree": 0}, "on_each_pair's_order": {"agree": 14, "disagree": 0, "too_close_to_tell": 1}, "mean_difference": -0.617, "mean_absolute_difference_as_percent_of_the_mean_size": 4.3, "mean_absolute_difference_in_changes_between_members_as_percent_of_their_mean_size": 4.3}, "ωB97M-V in C-PCM against ωB97M-V": {"on_each_member's_sign": {"agree": 4, "disagree": 2}, "on_each_pair's_order": {"agree": 11, "disagree": 0, "too_close_to_tell": 4}, "mean_difference": 24.6, "mean_absolute_difference_as_percent_of_the_mean_size": 74.2, "mean_absolute_difference_in_changes_between_members_as_percent_of_their_mean_size": 17.7}}}]}